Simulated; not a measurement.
{"formula": "Mg30NiAlO32", "space_group": "P4/mmm", "property": "electric field gradients and quadrupole couplings", "method": {"name": "r²SCAN+U (U = 2.4 eV on Ni)", "program": "our DFT code", "known_error": "In our tests on 74 crystals, none a known magnet or with a U, 83 quadrupole couplings lay typically 10% from the measured ones, but small ones can be far off, and in four salts with nearly degenerate d orbitals Fe's Mössbauer splittings were mostly 1.6 to 3 times too large."}, "notes": ["The gradients are for atoms at rest. Vzz is the tensor's principal value of largest size. A coupling is the size of eQVzz/h, for the isotope's tabulated quadrupole moment Q (Stone, IAEA, INDC(NDS)-0833, 2021). A site's number counts its element's sites in the structure's order.", "The gradient at Ni is less sure than the known error says. In our repeats of gradients over 0.3 × 10²¹ V/m² that passed our other checks, our DFT code's and VASP's sizes differed by over a quarter at 17 of 48 sites of Ni and 12 of 44 of Ir, against 4% of all others.", "The gradients are those of the magnetic state, whose order, uneven filling of the orbitals or slight distortion can give a site a gradient or an asymmetry that the structure's symmetry forbids. Where it makes a site's atoms differ, the largest is given. An NQR line leaves out the hyperfine field of that order, which would split it.", "The remaining notes are on the crystal's structure and ground state.", "In our tests on oxides, the gap in r²SCAN with a U missed measured ones by 0.5 eV on average, and was about as often too wide as too narrow.", "r²SCAN+U can choose the wrong magnetic order, or give one to a crystal that really has none."], "caution": "Some of these results are doubtful; see the notes after them.", "structure": {"cell": {"a": 8.423, "c": 8.372}, "sites": [["Mg", "1a", 0, 0, 0], ["Mg", "1c", 0.5, 0.5, 0], ["Mg", "2e", 0, 0.5, 0.5], ["Mg", "2f", 0, 0.5, 0], ["Mg", "4j", 0.2488, 0.2488, 0], ["Mg", "4k", 0.2461, 0.2461, 0.5], ["Mg", "8s", 0.2476, 0, 0.2529], ["Mg", "8t", 0.2485, 0.5, 0.25], ["Ni", "1b", 0, 0, 0.5], ["Al", "1d", 0.5, 0.5, 0.5], ["O", "2g", 0, 0, 0.2439], ["O", "2h", 0.5, 0.5, 0.2632], ["O", "4i", 0, 0.5, 0.2494], ["O", "4l", 0.2514, 0, 0], ["O", "4m", 0.2677, 0, 0.5], ["O", "4n", 0.2531, 0.5, 0], ["O", "4o", 0.2676, 0.5, 0.5], ["O", "8r", 0.2505, 0.2505, 0.2505]], "relaxed_in": "r²SCAN+U (U = 2.4 eV on Ni)", "starting_structure": "a calculated one from the Materials Project"}, "values": {"sites": {"Mg1": {"Vzz_1e21_V_per_m2": -0.95, "asymmetry": 0.0, "isotope": "25Mg", "quadrupole_coupling_size_MHz": 4.59, "highest_NQR_line_MHz": 1.38}, "Mg2": {"Vzz_1e21_V_per_m2": 1.82, "asymmetry": 0.0, "isotope": "25Mg", "quadrupole_coupling_size_MHz": 8.76, "highest_NQR_line_MHz": 2.63}, "Mg3": {"Vzz_1e21_V_per_m2": -3.32, "asymmetry": 0.89, "isotope": "25Mg", "quadrupole_coupling_size_MHz": 16.0, "highest_NQR_line_MHz": 4.3}, "Mg4": {"Vzz_1e21_V_per_m2": 0.63, "asymmetry": 0.04, "isotope": "25Mg", "quadrupole_coupling_size_MHz": 3.03, "highest_NQR_line_MHz": 0.909}, "Mg5": {"Vzz_1e21_V_per_m2": -0.098, "asymmetry": 0.34, "isotope": "25Mg", "quadrupole_coupling_size_MHz": 0.47, "highest_NQR_line_MHz": 0.138}, "Mg6": {"Vzz_1e21_V_per_m2": -0.29, "asymmetry": 0.76, "isotope": "25Mg", "quadrupole_coupling_size_MHz": 1.39, "highest_NQR_line_MHz": 0.383}, "Mg7": {"Vzz_1e21_V_per_m2": -0.31, "asymmetry": 0.36, "isotope": "25Mg", "quadrupole_coupling_size_MHz": 1.51, "highest_NQR_line_MHz": 0.442}, "Mg8": {"Vzz_1e21_V_per_m2": 0.28, "asymmetry": 0.07, "isotope": "25Mg", "quadrupole_coupling_size_MHz": 1.33, "highest_NQR_line_MHz": 0.399}, "Ni": {"Vzz_1e21_V_per_m2": 27.1, "asymmetry": 0.0, "isotope": "61Ni", "quadrupole_coupling_size_MHz": 106, "highest_NQR_line_MHz": 53.2}, "Al": {"Vzz_1e21_V_per_m2": 0.55, "asymmetry": 0.0, "Vzz_axis": "along c (towards a neighbouring O)", "isotope": "27Al", "quadrupole_coupling_size_MHz": 1.95, "highest_NQR_line_MHz": 0.585}, "O1": {"Vzz_1e21_V_per_m2": 1.39, "asymmetry": 0.0, "isotope": "17O", "quadrupole_coupling_size_MHz": 0.858, "highest_NQR_line_MHz": 0.257}, "O2": {"Vzz_1e21_V_per_m2": 2.51, "asymmetry": 0.0, "isotope": "17O", "quadrupole_coupling_size_MHz": 1.56, "highest_NQR_line_MHz": 0.467}, "O3": {"Vzz_1e21_V_per_m2": 0.61, "asymmetry": 0.57, "isotope": "17O", "quadrupole_coupling_size_MHz": 0.376, "highest_NQR_line_MHz": 0.107}, "O4": {"Vzz_1e21_V_per_m2": 0.182, "asymmetry": 0.2, "isotope": "17O", "quadrupole_coupling_size_MHz": 0.113, "highest_NQR_line_MHz": 0.034}, "O5": {"Vzz_1e21_V_per_m2": -0.5, "asymmetry": 0.34, "isotope": "17O", "quadrupole_coupling_size_MHz": 0.307, "highest_NQR_line_MHz": 0.09}, "O6": {"Vzz_1e21_V_per_m2": -0.31, "asymmetry": 0.25, "isotope": "17O", "quadrupole_coupling_size_MHz": 0.193, "highest_NQR_line_MHz": 0.057}, "O7": {"Vzz_1e21_V_per_m2": 2.5, "asymmetry": 0.15, "isotope": "17O", "quadrupole_coupling_size_MHz": 1.55, "highest_NQR_line_MHz": 0.462}, "O8": {"Vzz_1e21_V_per_m2": 0.22, "asymmetry": 0.98, "isotope": "17O", "quadrupole_coupling_size_MHz": 0.134, "highest_NQR_line_MHz": 0.035}}}, "ground_state": {"method": "r²SCAN+U", "program": "our DFT code", "energy_above_hull_meV_per_atom": 42, "magnetic_order": "ferromagnetic", "kind_of_order_is_decided_in_this_method": false}, "notes_on_the_results": {"notes": ["By Löwdin's projections, Al's p orbital along the axis of Vzz holds 0.49 electrons, and the two across it 0.49 each on average. These counts move charge from anions to cations, so they compare only between sites with like neighbours, and to about 0.03 electron. In our tests an imbalance of under 0.2 electron followed the gradient poorly.", "Where the asymmetry is near 1, Vzz's sign and axis say little.", "The remaining notes are on the crystal's structure and ground state.", "The lowest calculated mixture of competing phases rests on the fitted energy of Ni, with which that metal's compounds are usually off by 0.1 eV for each of its atoms, and seldom by over 0.3. Alloys and other metal-rich compounds of Ni are left out in r²SCAN+U, and one of them might lower the mixture.", "The magnetic order is undecided, since the lowest states are too close to rank with confidence. The spins lie 8.4 Å or more apart and hardly couple, so they would be paramagnetic at all but the lowest temperatures.", "The electrons with a U may settle in several states, and this is the lowest that a search found in this cell."]}, "run_times": {"this_property": ["Our DFT code, r²SCAN+U single point with electric field gradients (64 atoms, 150 k-points, spin-polarised): 2.2 min on 16 vCPUs (Intel Xeon).", "Our DFT code, r²SCAN+U single point (64 atoms, 150 k-points, spin-polarised): 3.4 min on 16 vCPUs (Intel Xeon).", "Together these used 91 vCPU-minutes."]}}